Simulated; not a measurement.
{"material": "amorphous Si₄₈Ge₂₀Al₁₇Ca₁₅ oxide", "family": "silicate glasses and oxynitrides", "design": {"base": "Si", "second": "Al", "second_percent": 17, "third": "Ca", "third_percent": 15, "fourth": "Ge", "fourth_percent": 20, "nitrogen": 0}, "nominal_atomic_percent": {"Al": 6.15, "Ca": 5.42, "Ge": 7.23, "O": 63.83, "Si": 17.36}, "method": "One cell of this glass, which learned potentials quenched from the melt and DFT then relaxed. One cell's values scatter about the glass's. Springs kept the hot anions from pairing. So fast a quench leaves more disorder than a real glass has, and the composition may really crystallise or unmix. VASP then calculated the cells in r²SCAN+rVV10 at one k-point, without spin. A cell counts as relaxed if no force is over 0.15 eV/Å. A learned potential proposes how the ions follow a strain or a field, and directions in which it slides are pinned. That can leave one cell's modulus a fifth too high. The moduli are Voigt's averages, an upper bound. Neighbours are counted within 1.32 times the cation's usual distance to its three nearest anions, and their means are over the cations. The mean bond length averages each kind of bond's median. The formation energy is from the elements' crystals and molecules, whose runs had their own cutoff and k-meshes, with no correction. The electrons' responses are plain r²SCAN's. The spectrum is of independent electrons on a finer mesh, with the empty bands raised by HSE06's shift. Tauc's line is fitted where α is 30,000 to 200,000 per cm, and no gap is given where it ends well below the cells' lowest transitions. The index is at 633 nm, from ε∞ in a finite field, with that spectrum's dispersion.", "check_against_measurements": {"summary": "Against measurements on dense films and bulk glasses of oxides and oxynitrides, this method's mean error, and its root-mean-square error in a change, were: density 1% low and 5% (45 cases); Young's modulus 18% low and 21% (29 cases); index 1% high and 3% (34 cases); dielectric constant κ 3% low and 37% (76 cases); Tauc gap 13% low and 23% (31 cases, and 1 with no value). Over amorphous materials of all sorts, they were 1% high and 2% for 50 bond lengths, and 1% high and 13% for 53 coordination numbers. No formation energy or thermal conductivity was compared.", "properties": {"density": {"bar": "met", "least_change_taken_as_resolved": "12%"}, "Young's modulus": {"bar": "missed, with an error in a change of 21% (23% among films), against a bar of 11% and 64% for predicting no change", "least_change_taken_as_resolved": "26%"}, "refractive index": {"bar": "missed, with an error in a change of 4.1% among films, against a bar of 3.5% and 19% for predicting no change", "least_change_taken_as_resolved": "7%"}, "dielectric constant κ": {"bar": "missed, with an error in a change of 37% (45% among films), against a bar of 15% and 90% for predicting no change", "least_change_taken_as_resolved": "45%"}, "Tauc gap": {"bar": "missed, with an error in a change of 23%, against a bar of 9% and 39% for predicting no change", "least_change_taken_as_resolved": "26%"}, "mean bond length": {"bar": "missed, with an error in a change of 2.7% among films, against a bar of 2% and 22% for predicting no change", "least_change_taken_as_resolved": "4%"}, "mean coordination number": {"bar": "missed, with an error in a change of 13% (15% among films), against a bar of 10% and 69% for predicting no change", "least_change_taken_as_resolved": "17%"}}}, "atoms_in_the_cell": {"Al": 6, "Ca": 5, "Ge": 7, "O": 62, "Si": 17}, "density_g_per_cm3": 2.837, "youngs_modulus_gpa": 55.858, "mean_coordination": 4.314, "mean_bond_length_angstrom": 1.83, "formation_energy_ev_per_atom": -2.783, "static_dielectric_constant": 7.238, "refractive_index": 1.575, "tauc_gap_ev": 5.517, "bulk_modulus_gpa": 26.996, "shear_modulus_gpa": 24.178, "electronic_dielectric_constant": 2.443, "hse06_gap_between_levels_at_gamma_ev": 5.37, "failures": [], "structure_from_the_learned_potential": {"cubic_cell_side_angstrom": 11.245, "positions_angstrom": {"Al": [[5.095, 8.071, 10.179], [0.242, 0.721, 8.909], [1.09, 3.045, 9.642], [5.608, 8.854, 3.041], [6.14, 7.516, 5.869], [5.009, 3.401, 1.867]], "Ca": [[7.09, 4.539, 10.927], [9.157, 3.446, 8.358], [2.841, 4.175, 3.945], [3.916, 1.198, 5.672], [0.328, 2.437, 5.772]], "Ge": [[3.083, 4.254, 7.634], [2.074, 1.617, 2.477], [6.469, 1.322, 8.304], [6.304, 9.609, 7.698], [0.17, 5.672, 7.096], [4.285, 2.426, 9.978], [1.981, 8.551, 9.82]], "O": [[6.424, 7.499, 4.07], [1.136, 1.38, 10.388], [2.28, 1.446, 4.194], [2.829, 3.241, 6.244], [10.126, 11.08, 9.427], [7.258, 4.995, 4.16], [3.289, 2.807, 2.018], [0.473, 6.705, 5.701], [8.38, 0.763, 2.446], [0.625, 7.662, 10.387], [10.533, 6.599, 8.284], [0.48, 2.178, 1.971], [1.785, 10.209, 10.359], [9.393, 3.074, 2.914], [11.219, 8.177, 3.522], [4.517, 9.71, 4.095], [5.717, 9.586, 10.835], [10.51, 4.304, 6.676], [4.423, 7.757, 5.912], [10.43, 0.512, 5.682], [9.469, 8.503, 9.661], [5.004, 2.326, 8.368], [1.771, 5.389, 7.795], [5.627, 11.216, 7.418], [6.83, 2.964, 1.843], [8.072, 10.649, 0.27], [10.798, 4.669, 1.521], [6.702, 6.153, 6.701], [9.334, 9.39, 4.759], [3.66, 0.886, 10.494], [0.092, 2.373, 8.355], [9.788, 6.204, 10.845], [7.004, 6.234, 1.826], [5.03, 3.442, 3.851], [4.65, 5.154, 1.823], [4.575, 5.079, 7.853], [0.581, 3.883, 3.903], [0.489, 9.388, 5.879], [8.005, 1.659, 7.76], [2.255, 0.225, 1.407], [3.397, 7.843, 10.358], [1.281, 0.041, 7.67], [1.789, 8.669, 8.056], [4.82, 7.828, 1.901], [8.894, 7.075, 3.453], [7.062, 4.405, 8.668], [5.089, 3.291, 11.198], [9.345, 9.465, 2.168], [3.018, 10.086, 6.139], [2.821, 3.31, 9.226], [2.346, 8.148, 4.479], [5.442, 8.369, 8.486], [6.392, 0.854, 10.04], [6.974, 9.002, 6.271], [9.167, 3.717, 10.725], [7.355, 2.351, 4.319], [6.137, 3.674, 6.23], [7.61, 10.103, 9.002], [6.793, 9.925, 2.49], [9.562, 9.707, 7.285], [0.44, 4.426, 10.343], [5.696, 6.589, 10.952]], "Si": [[6.85, 10.619, 10.498], [7.439, 6.384, 3.376], [5.415, 6.468, 1.312], [10.112, 10.254, 5.866], [9.292, 9.869, 8.853], [10.94, 3.478, 2.622], [7.981, 2.289, 2.801], [6.44, 3.654, 4.64], [1.672, 9.894, 7.038], [6.157, 4.837, 7.425], [10.445, 7.217, 9.778], [8.13, 10.522, 1.892], [0.81, 8.006, 4.868], [9.637, 8.514, 3.427], [10.346, 4.689, 11.207], [2.247, 0.336, 11.05], [3.635, 8.888, 5.139]]}}, "structure_relaxed_by_dft": {"cubic_cell_side_angstrom": 11.105, "positions_angstrom": {"Al": [[4.924, 8.018, 10.078], [0.311, 0.652, 8.86], [1.075, 3.048, 9.528], [5.613, 8.774, 3.015], [6.192, 7.391, 5.774], [4.943, 3.307, 1.907]], "Ca": [[7.065, 4.472, 10.874], [9.117, 3.373, 8.281], [2.89, 4.347, 3.84], [3.944, 1.224, 5.593], [0.415, 2.331, 5.725]], "Ge": [[3.093, 4.26, 7.537], [2.023, 1.512, 2.564], [6.389, 1.407, 8.132], [6.097, 9.561, 7.562], [0.143, 5.605, 6.972], [4.244, 2.396, 9.881], [1.791, 8.471, 9.739]], "O": [[6.503, 7.431, 3.983], [1.103, 1.452, 10.363], [2.19, 1.21, 4.257], [2.848, 3.244, 6.147], [9.998, 10.9, 9.271], [7.199, 4.92, 4.127], [3.243, 2.693, 2.088], [0.288, 6.662, 5.569], [8.444, 0.773, 2.438], [0.439, 7.597, 10.347], [10.324, 6.45, 8.199], [0.441, 2.091, 2.03], [1.587, 10.187, 10.144], [9.298, 3.156, 2.949], [0.081, 8.084, 3.321], [4.516, 9.566, 4.1], [5.639, 9.49, 10.735], [10.398, 4.197, 6.557], [4.46, 7.46, 5.751], [10.23, 0.506, 5.504], [9.165, 8.357, 9.491], [4.911, 2.39, 8.242], [1.791, 5.433, 7.605], [5.493, 0.084, 7.232], [6.767, 2.901, 1.871], [7.974, 10.653, 0.213], [10.772, 4.634, 1.506], [6.793, 6.11, 6.711], [9.24, 9.173, 4.592], [3.598, 0.848, 10.37], [0.137, 2.301, 8.254], [9.495, 6.07, 10.733], [6.877, 6.062, 1.749], [4.983, 3.33, 3.872], [4.501, 5.074, 1.925], [4.572, 5.122, 7.787], [0.702, 3.866, 3.875], [0.506, 9.301, 5.708], [7.954, 1.626, 7.607], [2.212, 0.135, 1.45], [3.228, 7.872, 10.356], [1.296, 0.059, 7.516], [1.565, 8.519, 7.978], [4.764, 7.741, 1.93], [8.899, 6.889, 3.213], [7.019, 4.303, 8.646], [5.012, 3.273, 0.02], [9.274, 9.318, 1.988], [3.06, 9.792, 6.16], [2.795, 3.339, 9.144], [2.364, 7.922, 4.432], [5.177, 8.375, 8.372], [6.235, 0.926, 9.874], [6.852, 8.952, 6.176], [9.094, 3.536, 10.688], [7.318, 2.271, 4.333], [6.106, 3.645, 6.217], [7.44, 10.052, 8.83], [6.754, 9.878, 2.438], [9.425, 9.538, 7.122], [0.393, 4.469, 10.126], [5.485, 6.492, 10.807]], "Si": [[6.725, 10.558, 10.344], [7.417, 6.256, 3.264], [5.264, 6.361, 1.311], [9.958, 10.101, 5.702], [9.11, 9.739, 8.679], [10.863, 3.463, 2.637], [7.955, 2.263, 2.816], [6.403, 3.577, 4.631], [1.638, 9.735, 6.935], [6.152, 4.814, 7.404], [10.162, 7.097, 9.67], [8.099, 10.439, 1.817], [0.804, 7.899, 4.733], [9.593, 8.356, 3.231], [10.21, 4.61, 11.091], [2.178, 0.35, 10.968], [3.653, 8.661, 5.096]]}}, "run_times": ["melt and quench on the learned potential PET-MAD-S 1.6 (with VASP's single points, to correct its pressure), 6 runs (97 to 100 atoms): 4,490 to 6,568 s each on 4 vCPUs (AMD EPYC, Intel Xeon).", "r²SCAN+rVV10 relaxation in VASP, 6 runs (97 to 100 atoms): 379 to 1,520 s each on 16 vCPUs (AMD EPYC, Intel Xeon).", "r²SCAN response to a field in VASP, 4 runs (97 to 99 atoms): 1,284 to 2,592 s each on 16 vCPUs (AMD EPYC, Intel Xeon).", "r²SCAN response to a field in VASP (again, by damped steps, as the Born charges had missed their sum rule), 2 runs (97 atoms): 1,370 to 2,279 s each on 16 vCPUs (AMD EPYC, Intel Xeon).", "r²SCAN+rVV10 force constants in VASP, 4 runs (97 to 99 atoms): 1,025 to 1,578 s each on 16 vCPUs (AMD EPYC, Intel Xeon).", "r²SCAN+rVV10 elastic constants in VASP, 6 runs (97 to 100 atoms): 1,609 to 2,922 s each on 16 vCPUs (AMD EPYC, Intel Xeon).", "HSE06 levels in VASP, 4 runs (97 to 99 atoms): 178 to 312 s each on 16 vCPUs (AMD EPYC, Intel Xeon).", "r²SCAN optical spectrum in VASP, 4 runs (97 to 99 atoms): 532 to 893 s each on 16 vCPUs (AMD EPYC)."]}